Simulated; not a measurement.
{"formula": "Pb3O4", "space_group": "P4_2/mbc", "property": "the gap and the moments in HISS, a hybrid with two range separations", "method": {"name": "a middle-range hybrid, starting from the crystal as relaxed in r²SCAN", "program": "dft", "run_in": "HISS", "in_general": "HISS has exact exchange only at middle range (Lucero et al., 2012). Spin–orbit coupling and zero-point motion are left out. Allowing for those, in our tests it usually beat HSE06 in main-group semiconductors above 1.5 eV (tetrahedral ones mostly within 0.3), copper and silver halides, and wide-gap ionic crystals, though there it stays too narrow. Narrower gaps were too wide, and transition-metal oxides' by up to 3 eV. The DFT code gives the levels and the moments, and our own scripts find the band edges among them.", "caveats": ["Spin–orbit coupling, which is left out, may narrow this gap. In our tests on 186 insulators with lead, pooled over methods from PBE and r²SCAN to hybrids and G₀W₀, it took 0.3 eV off the gap in the median, and up to 1.4.", "The authors of HISS fitted its three parameters partly to the band gaps of a small set of solids, and this crystal may have been among them."]}, "notes": ["The DFT code calculated the crystal as relaxed in r²SCAN, with no atom moved, in HISS, which has exact exchange only at middle range, on PBE: at most 36%, where two electrons are 0.8 Å apart, and none where they meet or are far apart."], "structure": {"cell": {"a": 8.902, "c": 6.631}, "sites": [["Pb", "4d", 0, 0.5, 0.25], ["Pb", "8h", 0.1453, 0.1641, 0], ["O", "8g", 0.3289, 0.8289, 0.25], ["O", "8h", 0.0945, 0.6342, 0]], "relaxed_in": "r²SCAN", "starting_structure": "a measured one from the Crystallography Open Database"}, "values": {"band_gap_by_HISS_in_eV": 2.49, "excess_of_the_least_direct_gap_over_the_band_gap_by_HISS_in_eV": 0.07}, "notes_on_the_results": {"notes": ["Band gap (HISS): 2.49 eV, indirect, from M to Γ. The least direct gap is 2.56 eV, at Γ. Spin–orbit coupling, which is left out, may narrow this gap. In our tests on 186 insulators with lead, pooled over methods from PBE and r²SCAN to hybrids and G₀W₀, it took 0.3 eV off the gap in the median, and up to 1.4. r²SCAN's own gap is 1.52 eV, and its least direct gap is 1.60 eV."]}, "run_times": {"this_calculation": ["HISS single point (28 atoms, 16 k-points): 66 s on 16 vCPUs (AMD EPYC)."]}}